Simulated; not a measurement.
{"formula": "RbK2BiI6", "space_group": "R3", "property": "electric field gradients and quadrupole couplings", "method": {"name": "r²SCAN+rVV10", "program": "dft", "known_error": "In our tests on 74 crystals, 83 quadrupole couplings of various elements lay typically 10% from the measured ones, and within 25% four times in five, though small ones can be far off."}, "notes": ["The gradients are for atoms at rest. Vzz is the tensor's principal value of largest size. A coupling is the size of eQVzz/h, for the isotope's tabulated quadrupole moment Q (Stone, IAEA, INDC(NDS)-0833, 2021, and for Bi arXiv:2503.19488). A site's number counts its element's sites in the structure's order. The gradients are calculated with harder PAW data than usual, which can change the gradients at elements other than Bi by about a tenth.", "Spin–orbit coupling is left out, which can move the gradients at and beside Bi and I. In our tests it moved some heavy elements' by next to nothing, and Bi's in Bi₂Se₃ by over half.", "The remaining notes are on the crystal's structure and ground state.", "Without spin–orbit coupling, the gap in r²SCAN+rVV10 of a compound of Pb, Bi or Po can be far wider than the real one, as it is in PbTe and Bi₂Te₃.", "With spin–orbit coupling a gap in r²SCAN+rVV10 is usually too narrow, so it needn't be nearer the real one than the gap without."], "structure": {"cell": {"a": 8.688, "c": 22.039}, "sites": [["Rb", "3a", 0, 0, 0], ["K", "3a", 0, 0, 0.1998], ["K", "3a", 0, 0, 0.7199], ["Bi", "3a", 0, 0, 0.5154], ["I", "9b", 0.0547, 0.353, 0.104], ["I", "9b", 0.0582, 0.6762, 0.2678]], "relaxed_in": "r²SCAN+rVV10", "starting_structure": "a calculated one from the Alexandria database"}, "values": {"sites": {"Rb": {"Vzz_1e21_V_per_m2": 1.4, "asymmetry": 0.0, "isotope": "87Rb", "quadrupole_coupling_size_MHz": 4.53, "highest_NQR_line_MHz": 2.27}, "K1": {"Vzz_1e21_V_per_m2": 0.75, "asymmetry": 0.0, "isotope": "39K", "quadrupole_coupling_size_MHz": 1.09, "highest_NQR_line_MHz": 0.545}, "K2": {"Vzz_1e21_V_per_m2": 0.44, "asymmetry": 0.0, "isotope": "39K", "quadrupole_coupling_size_MHz": 0.645, "highest_NQR_line_MHz": 0.323}, "Bi": {"Vzz_1e21_V_per_m2": -0.62, "asymmetry": 0.0, "Vzz_axis": "along c", "isotope": "209Bi", "quadrupole_coupling_size_MHz": 6.3, "highest_NQR_line_MHz": 1.05}, "I1": {"Vzz_1e21_V_per_m2": 35.6, "asymmetry": 0.16, "isotope": "127I", "quadrupole_coupling_size_MHz": 592, "highest_NQR_line_MHz": 177}, "I2": {"Vzz_1e21_V_per_m2": 36.8, "asymmetry": 0.13, "isotope": "127I", "quadrupole_coupling_size_MHz": 612, "highest_NQR_line_MHz": 183}}}, "ground_state": {"method": "r²SCAN+rVV10", "program": "dft", "energy_above_hull_meV_per_atom": 46, "magnetic_order": "none"}, "notes_on_the_results": {"notes": ["By Löwdin's projections, Bi's p orbital along the axis of Vzz holds 0.75 electrons, and the two across it 0.75 each on average. These counts move charge from anions to cations, so they compare only between sites with like neighbours, and to about 0.03 electron. In our tests an imbalance of under 0.2 electron followed the gradient poorly."]}, "run_times": {"this_property": ["r²SCAN+rVV10 single point with electric field gradients (10 atoms, 98 k-points, 800 eV cutoff): 2.1 min on 4 vCPUs (Intel Xeon).", "r²SCAN+rVV10 single point (10 atoms, 98 k-points): 57 s on 4 vCPUs (Intel Xeon).", "Together these used 12 vCPU-minutes."]}}